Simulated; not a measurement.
{"formula": "SiBr4", "space_group": "P2_1/c", "property": "effective masses", "method": {"name": "r²SCAN+rVV10 without spin–orbit coupling or phonons, as the bare bands' conductivity masses, averaged over each edge's carriers at 300 K", "program": "The DFT code and BoltzTraP2 26.3.1"}, "notes": ["A carrier's mass is the harmonic mean over directions.", "The distance to the next band is the least at one k-point, among the states within 0.1 eV of the edge.", "A density-of-states mass gives the effective density of states at 300 K, and can lie under the conductivity mass where a band isn't parabolic.", "Coordinates of k are in the reciprocal axes of the conventional cell.", "The remaining notes are on the crystal's structure and ground state.", "In a crystal of molecules, the gap in r²SCAN+rVV10 was typically 35 to 45% narrower than by G₀W₀ in our tests."], "caution": "Some of these results are doubtful; see the notes after them.", "structure": {"cell": {"a": 9.997, "b": 6.639, "c": 10.096, "beta": 102.11}, "sites": [["Si", "4e", 0.2515, 0.0746, 0.1382], ["Br", "4e", 0.0788, 0.5801, 0.6973], ["Br", "4e", 0.1929, 0.1126, 0.5828], ["Br", "4e", 0.3044, 0.5813, 0.4645], ["Br", "4e", 0.4287, 0.0711, 0.3087]], "relaxed_in": "r²SCAN+rVV10", "starting_structure": "a measured one from the Crystallography Open Database"}, "values": {"electron_mass_mₑ": 0.98, "electron_masses_by_direction_mₑ": {"at 3° from [101]": 0.77, "along b": 1.1, "at 2° from [10−1]": 1.2}, "electron_density_of_states_mass_mₑ": 0.85, "effective_density_of_conduction_states_at_300_K_per_cm3": 2e+19, "conduction_bottom_at": "Γ", "distance_to_the_next_conduction_band_eV": 0.11, "hole_mass_mₑ": 4.7, "hole_masses_by_direction_mₑ": {"at 14° from [101]": 3.7, "along b": 5.5, "at 14° from [10−1]": 5.6}, "hole_density_of_states_mass_mₑ": 5.1, "effective_density_of_valence_states_at_300_K_per_cm3": 2.9e+20, "valence_top_at": "zone-boundary point k = (0.5, 0, 0)", "distance_to_the_next_valence_band_eV": 0.0}, "ground_state": {"method": "r²SCAN+rVV10", "program": "dft", "energy_above_hull_meV_per_atom": 0, "magnetic_order": "none"}, "notes_on_the_results": {"on_the_method": {"known_error": "We have no test on crystals of molecules or on bands as narrow as its holes', whose masses depend strongly on the functional, and whose real carriers often hop as small polarons."}}, "run_times": {"this_property": ["r²SCAN+rVV10 single point with band energies, 6 runs (20 atoms, 18 k-points): from 5 s (bands at 5 k-points) to 45 s (bands at 320 k-points) on 16 vCPUs (AMD EPYC), summing to 2.2 min.", "BoltzTraP2, band interpolation and Boltzmann transport (20 atoms, 16 bands, 426 irreducible k-points): 18 s on 4 vCPUs (AMD EPYC).", "Together these used 36 vCPU-minutes."]}}